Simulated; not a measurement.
{"formula": "SrLaAg2", "space_group": "Fm-3m", "property": "optical response and colour of a metal", "method": {"name": "r²SCAN", "program": "dft", "known_error": "In our tests on 21 metals, its reflectance near 633 nm missed the measured one by 4 percentage points in the median, but by 19 to 28 in copper, TiN and AuAl₂, and in an earlier test by 38 in VN."}, "notes": ["The spectrum is that of independent particles, without local fields or spin–orbit coupling. The free electrons' damping isn't calculated, but taken as 0.1 eV. The transitions between bands are smeared by 0.1 eV, and their lifetimes, which would smooth peaks and dips, are left out.", "A reflectance is a flat surface's at normal incidence, and the colour is that of its mirror reflection in daylight. They and ε are means over polarisations. The film is free-standing and has that mean ε, and the sunlight is AM1.5G. The sphere is far smaller than the wavelength, and a value for a range is a mean over photon energy. The dip is the lowest clear local minimum from 390 to 750 nm, and its place is only rough.", "r²SCAN puts the filled d bands of Ag too high, so any transitions from them begin too low, in a true metal by some tenths of an eV. r²SCAN misplaces the f levels of La, so the transitions from or to them are unreliable.", "The lowest plasmon is taken as the first energy at which ε₁ rises through zero with an ε₂ under 2, or under 5 if that zero is sharp. The strongest peak of energy loss can lie far higher. Over 8 eV ε₁ often grazes zero, so the plasmon can be many eV wide, and another zero could have counted. Its energy hasn't been tested against measurement."], "caution": "The crystal's structure or ground state is in some doubt; see the notes after the results.", "structure": {"cell": {"a": 7.673}, "sites": [["Sr", "4a", 0, 0, 0], ["La", "4b", 0.5, 0.5, 0.5], ["Ag", "8c", 0.25, 0.25, 0.25]], "relaxed_in": "r²SCAN", "starting_structure": "a calculated one from the Alexandria database"}, "values": {"unscreened_plasma_energy_of_free_electrons_eV": 4.26, "lowest_plasmon_eV": 8.66, "interband_onset_eV": null, "reflectance_percent": {"450 nm": 48, "550 nm": 34, "633 nm": 44, "650 nm": 40}, "permittivity_at_633_nm": {"ε1": -0.24, "ε2": 11}, "dip_in_reflectance": {"wavelength_nm": 530, "reflectance_percent": 31}, "interband_ε2": {"0.5 eV": 84, "0.75 eV": 35, "1 eV": 15, "1.25 eV": 10, "1.5 eV": 7.1, "2 eV": 11, "3 eV": 6.0, "5 eV": 6.4}, "plasmonic_quality_−ε1/ε2_at_633_nm": 0.02, "colour_CIELAB": {"L*": 70, "a*": 15, "b*": -5, "C*": 16}, "sunlight_absorbed_by_an_opaque_piece_percent": 42, "daylight_through_a_10_nm_film_percent": 49, "absorption_of_a_small_sphere_in_water_um2_per_um3": {"400 to 700 nm": 30, "700 to 1350 nm": 12}, "mean_interband_ε2_from_800_to_2500_nm": 26}, "ground_state": {"method": "r²SCAN", "program": "dft", "energy_above_hull_meV_per_atom": 34, "magnetic_order": "none"}, "notes_on_the_results": {"notes": ["The mean ε₁ first rises through zero at 1.86 eV, but with an ε₂ of 8.2 that is too damped to count as a plasmon. The lowest zero that is sharp, or has little loss, is the plasmon at 8.66 eV.", "Up to 8 eV, the mean ε₂ of the transitions between bands has 5 peaks, of which the lowest in energy and the most prominent are 84 at 0.5 eV, 11 at 2.0 eV, 11 at 2.6 eV and 8.8 at 4.8 eV. It is already over 1 at 0.3 eV, the lowest energy that is looked at, so no onset is given. A clear window, in which it stays under 1 just above the plasmon, is looked for only where the plasmon lies under 5 eV.", "Between 0.5 and 5 eV, a small sphere of it in water absorbs with its most prominent peak at 3.36 eV, where its cross-section for each volume is 53 μm² per μm³ and ε is −0.52 + 5.0i. By 5 eV that cross-section has risen further, to 80. The sphere's plasmon needs ε₁ near −3.5 and a small ε₂.", "The remaining notes are on the crystal's structure and ground state.", "Another structure of this formula, one from Alexandria in space group P4/mmm, lies 13 meV per atom below the crystal."]}, "run_times": {"this_property": ["r²SCAN single point with independent-particle optics (4 atoms, 8×8×8 k-mesh, 79 bands, k·p interpolation between the k-points): 29 s on 4 vCPUs (Intel Xeon)."]}}